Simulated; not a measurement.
{"formula": "Ca2NiFeN2", "space_group": "Pmmm", "property": "orbital make-up of the electronic states", "method": {"name": "r²SCAN, with Löwdin's projections of the states", "program": "our DFT code", "known_error": "In our tests on 61 crystals, our DFT code and VASP agreed within 0.05 eV on a centre and 1 point on a share nine times in ten, but another choice of orbitals often changes a share by 10 to 60% of itself, and typically moves a centre by 0.1 eV, or by 0.3 for an early metal's d and 0.7 for a metal's p."}, "notes": ["Our DFT code projects the states on free atoms' orbitals, made orthogonal by Löwdin's method, and our own script averages over energy, so counts and shares are approximate.", "A shell's centre is the mean energy of the middle 80% of its filled states, over all its element's atoms, and its marks are the means around their 10% and 90% points. Its count includes its share of the bonds, so a formally empty shell has one too.", "What a shell has below the lowest energy that is counted, as in the 2s bands of N, O and F, is left out, so its count can be short.", "Energies are from the Fermi level, and states are counted down to −12 eV. A shell may have gaps between its marks, so its centre is a mean and needn't be a level. Weight in a distant band can pull a mark far out, and the centre too.", "Densities of states are of both spins, and are converged to about 5%, except beside narrow peaks and in dips. Those at the Fermi level are averaged over about 0.1 eV, so beside a steep edge they take in its tail.", "The rest of the states lies in shells that aren't named, such as most elements' outer s, or in no orbital, as between the atoms. Most metals' empty p shells aren't projected on, so their neighbours' counts and shares take in part of that weight.", "The empty d shell of Ca is projected on for the shares, and not for the counts.", "The d shell of Ca is wide enough to take in part of the neighbours' states, so its weight at the Fermi level can be too high.", "The remaining notes are on the crystal's structure and ground state.", "r²SCAN can give a metal moments that are too large, or that the real one lacks, and can choose the wrong order."], "caution": "The crystal's structure or ground state is in some doubt; see the notes after the results.", "structure": {"cell": {"a": 3.534, "b": 3.644, "c": 7.039}, "sites": [["Ca", "2q", 0, 0, 0.2468], ["Ni", "1f", 0.5, 0.5, 0], ["Fe", "1h", 0.5, 0.5, 0.5], ["N", "1d", 0.5, 0, 0.5], ["N", "1e", 0, 0.5, 0]], "relaxed_in": "r²SCAN", "starting_structure": "a calculated one from the Open Quantum Materials Database"}, "values": {"filled_shells": {"Ni 3d": {"electrons_per_atom": 8.7, "centre_eV": -2.36, "lower_mark_eV": -4.9, "upper_mark_eV": -1.2}, "Fe 3d": {"electrons_per_atom": 6.6, "centre_eV": -2.49, "lower_mark_eV": -4.9, "upper_mark_eV": -0.8}, "N 2p": {"electrons_per_atom": 4.6, "centre_eV": -4.05, "lower_mark_eV": -5.9, "upper_mark_eV": -1.6}}, "states_at_the_fermi_level_per_eV_per_atom": 0.045, "mean_states_per_eV_per_atom_in_ranges_from_the_fermi_level": {"−1.5 to 0 eV": 0.52, "−0.3 to 0 eV": 0.093, "0 to 0.3 eV": 0.34, "0 to 1.5 eV": 0.32}, "shares_at_the_fermi_level_percent": {"Ni 3d": 37, "Ca 3d": 24, "N 2p": 19, "Fe 3d": 9, "the rest": 10}, "states_at_the_fermi_level_per_eV_per_atom_of_its_element": {"Ca 3d": 0.032, "Ni 3d": 0.099, "Fe 3d": 0.024, "N 2p": 0.026}}, "ground_state": {"method": "r²SCAN", "program": "our DFT code", "energy_above_hull_meV_per_atom": 29, "magnetic_order": "antiferromagnetic"}, "notes_on_the_results": {"notes": ["Within 1.5 eV of the Fermi level the density of states, per eV and atom and averaged over about 0.1 eV, is highest (0.92) at the lower end of that range. Within 1.5 eV of the Fermi level it is lowest (0.037) at −0.05 eV.", "The remaining notes are on the crystal's structure and ground state.", "The ground state's bands, in r²SCAN, touch or overlap only slightly, and that functional can close a real gap."]}, "run_times": {"this_property": ["Our DFT code, r²SCAN single point with density of states, 2 runs (24 atoms, 180 k-points, 1,210-point k-mesh for the density of states, spin-polarised): 1.7 to 2.7 min each on 16 vCPUs (AMD EPYC).", "Of these, the runs added for the analysis of the shells (methods run: r²SCAN) used 27 vCPU-minutes.", "Of these, the runs added for the analysis of the Fermi level (methods run: r²SCAN) used 43 vCPU-minutes.", "A calculation may also rest on runs that weren't added for it."]}}